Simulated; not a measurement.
{"formula": "KMgF3", "space_group": "Pm-3m", "property": "the elastic constants, and the bulk, shear and Young's moduli", "method": {"name": "small strains, starting from the crystal as relaxed in r²SCAN", "program": "VASP 6.6.1", "run_in": "r²SCAN", "as_run": ["VASP strained the relaxed crystal, in r²SCAN."], "in_general": "The cell is strained slightly along each independent direction, its atoms are relaxed, and the elastic constants are read from the stresses, in the ground state's own method and magnetic order. The moduli are Hill's means for a dense polycrystal at 0 K. They say how a perfect crystal gives at first, and nothing of when it yields or breaks. Our DFT code, VASP or ABINIT gives the forces and stresses, and our own scripts fit the constants to them. Outside our DFT code they also relax the atoms, and they correct VASP's stress for its cutoff."}, "notes": ["VASP strained the relaxed crystal, in r²SCAN."], "values": {"bulk_modulus_in_GPa": 80, "shear_modulus_in_GPa": 53, "Young's_modulus_in_GPa": 131}, "structure": {"cell": {"a": 3.972}, "sites": [["K", "1a", 0, 0, 0], ["Mg", "1b", 0.5, 0.5, 0.5], ["F", "3c", 0, 0.5, 0.5]], "relaxed_in": "r²SCAN", "starting_structure": "a measured one from the Crystallography Open Database"}, "notes_on_the_results": {"notes": ["Elastic constants in GPa (atoms relaxed under strains of about 1%): C₁₁ = 155, C₁₂ = 42.8, C₄₄ = 51.6.", "A polycrystal, by Hill's mean: bulk modulus 80.4 GPa, shear modulus 53.5 GPa, Young's modulus 131 GPa, Poisson's ratio 0.23."]}, "run_times": {"this_calculation": ["The learned potential PET-OMat, finite-difference Hessian to precondition DFT's relaxation, 2 runs (5 atoms): 1 s each on 4 vCPUs (Intel Xeon).", "VASP, r²SCAN relaxation in a fixed cell for the elastic constants, 2 runs (5 atoms, 250 k-points, 1 step): 39 to 40 s each on 4 vCPUs (AMD EPYC).", "Together these used 5.4 vCPU-minutes."]}}